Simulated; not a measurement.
{"formula": "Ba8IrAu2", "space_group": "C2/m", "property": "relaxed structure and formation energy", "method": {"name": "r²SCAN", "program": "our DFT code", "known_error": "On alloys and other crystals with few anions or none in our tests, it missed measured formation enthalpies by 0.05 eV per atom and volumes by 1.5% on average. Its competing phases and elements may have used any of our builds. Put on one zero, their energies agreed within 0.13 meV per atom in nine of ten, but about one magnetic run in fifty ended in another state."}, "notes": ["DFT took every step of the relaxation. No distortion of lower symmetry was looked for, except any that an order of spins or orbitals brings, so the crystal may be unstable against one.", "The values with spin–orbit coupling rest on a further run, with no atom moved. All the others leave it out. In our tests on six compounds, our DFT code and VASP differed by 0.01 eV per atom on average in the coupling's effect on the formation energy.", "The hull is built from a list of measured and predicted phases of these elements, in the same method. Most of those were relaxed by a learned potential and then loosely by DFT, which in a few left the potential's cell as it was.", "In our tests the cohesive energies of 22 transition metals missed by 0.4 eV per atom on average, and a compound carries its elements' errors in proportion.", "The states at the Fermi level are averaged over about 0.1 eV.", "A label such as Ba1 counts that element's sites, in the structure's order.", "The formation energy is relative to bcc Ba, fcc Ir and fcc Au.", "Our list of phases has no other structure of this formula, so none was compared."], "caution": "Some of these results are doubtful; see the notes after them.", "structure": {"cell": {"a": 15.807, "b": 9.345, "c": 7.89, "beta": 109}, "sites": [["Ba", "4i", 0.121, 0, 0.7692], ["Ba", "4i", 0.3751, 0, 0.2609], ["Ba", "8j", 0.1213, 0.2278, 0.2467], ["Ir", "2a", 0, 0, 0], ["Au", "4i", 0.258, 0, 0.5247]], "relaxed_in": "r²SCAN", "before_relaxation": {"source": "a calculated one from the Alexandria database", "space_group": "C2/m", "cell": {"a": 15.859, "b": 9.413, "c": 7.913, "beta": 108.74}, "sites": [["Ba", "4i", 0.1216, 0, 0.7659], ["Ba", "4i", 0.3776, 0, 0.2567], ["Ba", "8j", 0.1223, 0.2281, 0.2463], ["Ir", "2a", 0, 0, 0], ["Au", "4i", 0.26, 0, 0.5217]]}}, "values": {"formation_energy_eV_per_atom": -0.386, "energy_above_hull_meV_per_atom": 18, "cohesive_energy_eV_per_atom": 3.14, "band_gap_eV": 0.0, "states_at_fermi_level_per_eV_per_atom": 0.63, "unenhanced_sommerfeld_coefficient_mJ_per_K2_per_mol_of_atoms": 1.48, "density_g_per_cm3": 5.08, "volume_Å3_per_atom": 50.09, "magnetic_order": "none", "formation_energy_with_spin_orbit_eV_per_atom": -0.37, "band_gap_with_spin_orbit_eV": 0.0, "states_at_fermi_level_with_spin_orbit_per_eV_per_atom": 0.64, "dimensions_of_bonding": 3, "is_polar": false, "nearest_neighbours_Å": {"Ba–Ir": 3.04, "Ba–Au": 3.2}, "neighbours": {"Ba1": "1 Ir at 3.04 Å and 1 Au at 3.34 Å (Ir–Ba–Au 179°)", "Ba2": "1 Au at 3.20 Å", "Ba3": "1 Ir at 3.09 Å and 2 Au at 3.31 and 3.34 Å", "Ir": "6 Ba (2 at 3.04 and 4 at 3.09 Å) [octahedron, angles 87 to 93°]", "Au": "6 Ba (1 at 3.20, 2 at 3.31 and 3 at 3.34 Å) [octahedron, angles 80 to 99°]"}, "lowest_mixture_of_other_formulas": [{"formula": "Ba3Au2", "space_group": "R-3", "share_of_atoms": 0.455, "formation_energy_eV_per_atom": -0.657, "structure_is_from": "the Materials Project"}, {"formula": "Ba6Ir", "space_group": "Pnma", "share_of_atoms": 0.318, "formation_energy_eV_per_atom": -0.181, "structure_is_from": "Alexandria"}, {"formula": "Ba4Ir", "space_group": "Cmmm", "share_of_atoms": 0.227, "formation_energy_eV_per_atom": -0.211, "structure_is_from": "OQMD"}], "energy_above_that_mixture_meV_per_atom": 18, "lower_form_from_a_second_start": {"space_group": "C2/m", "cell": {"a": 13.867, "b": 10.225, "c": 7.851, "beta": 108.73}, "sites": [["Ba", "4i", 0.1335, 0, 0.7607], ["Ba", "4i", 0.424, 0, 0.239], ["Ba", "8j", 0.1409, 0.2009, 0.2471], ["Ir", "2a", 0, 0, 0], ["Au", "4i", 0.3144, 0, 0.5516]]}}, "notes_on_the_results": {"notes": ["Started from a learned potential's guess instead, DFT relaxes the crystal into another form, with space group C2/m and 47.92 Å³ per atom, which is 4 meV per atom lower.", "Neighbours in that form: Ba1 has 1 Ir at 3.03 Å and 1 Au at 3.41 Å (Ir–Ba–Au 171°). Ba2 has 2 Au at 3.28 and 3.47 Å (108° apart) and 1 Ba at 3.96 Å. Ba3 has 1 Ir at 3.06 Å and 2 Au at 3.41 and 3.47 Å. Ir has 6 Ba (2 at 3.03 and 4 at 3.06 Å) [octahedron, angles 84 to 96°]. Au has 7 Ba (1 at 3.28, 3 at 3.41 and 3 at 3.47 Å).", "The other values and the later notes are of the crystal, and not of that form.", "The relaxed crystal is itself among the listed phases, one from Alexandria.", "No moments survive from a start with parallel spins."]}, "run_times": {"relaxation_and_ground_state": ["The learned potential PET-MAD, first guess at the structure, which DFT may not use (11 atoms): 16 s on 4 vCPUs (AMD EPYC).", "Our DFT code, r²SCAN single point, 4 runs (11 atoms): from 16 s (64 k-points, light settings) to 73 s (24 k-points, spin-polarised) on 4 vCPUs (AMD EPYC), summing to 3.0 min.", "Our DFT code, r²SCAN single point, 2 runs (11 atoms, spin-polarised, light settings): 18 s (64 k-points) and 22 s (72 k-points) on 16 vCPUs (AMD EPYC).", "Our DFT code, r²SCAN relaxation, 5 runs (11 atoms): from 14 s (30 k-points, 4 steps) to 22 s (175 k-points, 2 steps) on 16 vCPUs (AMD EPYC), summing to 95 s.", "Our DFT code, r²SCAN single point with band energies (11 atoms, 105 k-points, bands at 142 k-points): 31 s on 16 vCPUs (AMD EPYC).", "Our DFT code, r²SCAN single point with density of states (11 atoms, 36 k-points, 288-point k-mesh for the density of states): 45 s on 16 vCPUs (AMD EPYC).", "Our DFT code, r²SCAN+SOC single point with density of states (11 atoms, 36 k-points, 288-point k-mesh for the density of states): 75 s on 16 vCPUs (AMD EPYC).", "Together these used 89 vCPU-minutes."]}}